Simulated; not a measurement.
{"property": "formation energy and charge levels of a defect in a 2D semiconductor or insulator", "host": "monolayer GaSe (GaSe type)", "formula": "GaSe", "defect": "an adatom of Au", "symbol": "Au_ad", "series": ["Adatoms on monolayer GaSe, with what is put in changing", "Monolayers with Au as an adatom, with the host changing"], "method": "Plane-wave PAW DFT in our DFT code, on a free-standing monolayer that repeats only in its plane, with no symmetry and no vibrations. r²SCAN+rVV10 made 89 rough relaxations in a cell of 48 sites at one k-point, from different sites, remade bonds, random moves and net spins, and from the lowest neutral shapes among 120 relaxations in the learned potential PET-MAD and in another. r²SCAN+rVV10 relaxed the lowest few at each charge in the main cell of 144 sites at Γ, and HSE06, which has no dispersion here, relaxed the lowest few of those, and each charge's shape at the next. r²SCAN+rVV10 also tried HSE06's lowest. rev-vdW-DF2 relaxed only r²SCAN+rVV10's lowest, or failing that HSE06's. Each of these three functionals has its own lattice, which is held. Forces were brought under 0.025 eV/Å. The charges from −2 to +2 were tried. The screened hybrid is a single point on HSE06's structure. It is r²SCAN with a share of exact exchange that follows the sheet's calculated screening, from 13% at short range to 100% at long range. Spin–orbit coupling is only in the values that name it, which are single points with any moment along the normal. Each listed charge's lowest state in the main cell was tested by our DFT code's search for lower electronic states. A charged cell is corrected to a lone defect by our own form of the dielectric-slab correction (after Komsa and others, Phys. Rev. X 4, 031044), with r²SCAN+rVV10's static polarisabilities and the far atoms' potentials.", "lab_check_and_known_error": "This kind missed its lab check for levels, sites and ionisation energies, and passed it for the type of doping. The levels were measured by tunnelling in Mo and W dichalcogenides on substrates, while these sheets are free, and are themselves uncertain by 0.1 to 0.35 eV. With spin–orbit shifts added, HSE06's one-electron levels missed 21 measured depths by 0.30 eV on average (14% of the gap, against a mark of 10%), mostly by being shallower, and ordered 87% of clearly different pairs rightly. Its charge transition levels missed 12 by 0.29 eV (15%), the screened hybrid's by 0.27 (14%), and both ordered only 55% rightly. HSE06 had the measured type of doping in 24 of 26 cases, and the site, shape or spin in 10 of 14, some of them measured on thicker crystals, and two hosts' ionisation energies missed by 3% on average. Before doubtful measurements were set aside those were 25 of 29, 10 of 15 and, for three hosts, 6%. No formation energy was checked against a measurement. In r²SCAN+rVV10, and mostly in Mo and W dichalcogenides, a cell about twice as large moved formation energies and levels by 0.02 eV on average (under 1% of the mean energy or gap), though a shallow carrier's can move by 0.2. In that functional VASP repeated 49 formation energies to 0.02 eV on average (0.7% of their mean size), and 99 levels to under 0.01 eV (0.3% of the gap). In 59 cases from across this kind, a search with three times the starts found an HSE06 state that was over 0.1 eV lower (4% of a typical gap) at 10 of 195 charges, by up to 0.85 eV, though at none in a Mo or W dichalcogenide.", "definitions": "A defect counts as named while its guests stay near their sites and no other atom leaves its own by most of a bond. Other defects of the same atoms, such as swaps, weren't searched in full. Charge transition levels are thermodynamic, between the lowest shapes and spins found at each charge, and include the weakly screened energy of charging a sheet in vacuum. Of the band gaps, only the screened hybrid's and G₀W₀'s have that energy too, so a level just beyond another method's edge (a negative depth) can be inside a free sheet's gap. The screened hybrid's depths can be a few tenths of an eV too large, as its gap is mostly wider than G₀W₀'s and lacks spin–orbit coupling. A substrate or a dielectric would narrow the gap, and make donors and acceptors shallower. A carrier spreads over the cell if its mean weight on the outer half of the atoms is over 60% of that on all. A charge that is only such a carrier isn't counted, and a method that doesn't hold a charge has no value for its levels. A defect that is positive at mid-gap acts as a donor, and one that is negative as an acceptor, while a neutral one may still be a deep trap. There two charges are given where a level lies within 0.1 eV, and a neutral defect's spread carrier counts as given up. The screening length is 2π times the in-plane polarisability. One-electron levels are Kohn–Sham eigenvalues above that method's valence band, aligned by the far atoms with no charge correction. They're among the ten bands on either side of the last filled one, less those that spread over the cell. Without spin or spin–orbit coupling each holds two electrons. HSE06's solid reservoirs have r²SCAN+rVV10's cells, which are scaled to its own minimum unless they hold layers, chains or molecules. In a limit that is rich in one of the host's elements, the monolayer sets the other's, and no further compound is considered. A method in which the monolayer is unstable against its elements has no such limits. Heights count from the bent sheet, and nearest atoms are in Å from the defect's middle, with z along the normal. Moments are Hirshfeld's. A small v is a vacancy.", "notes": ["Au_ad(0) is counted, in r²SCAN+rVV10 and the runs that start from it, with another shape. There: One Au lies 1.95 Å beyond the sheet's outer plane of atoms, leaning from its nearest atom, with 1 Se at 2.62 Å.", "At the charge +2, r²SCAN+rVV10 didn't hold a further hole at the defect.", "At the charge -2, r²SCAN+rVV10 didn't hold a further electron at the defect."], "host_values": {"lattice_constants_Å": {"HSE06": [3.776], "r²SCAN+rVV10": [3.751], "rev-vdW-DF2": [3.793]}, "bonds_in_HSE06_Å": {"Ga–Ga": [2.46], "Ga–Se": [2.47]}, "band_gap_eV": {"HSE06": 2.85, "screened hybrid": 3.74, "r²SCAN+rVV10": 2.59, "rev-vdW-DF2": 1.86, "r²SCAN+rVV10 with spin–orbit coupling": 2.57, "G₀W₀ from r²SCAN, on HSE06's structure": 3.68}, "valence_band_from_the_vacuum_eV": {"HSE06": -6.31, "screened hybrid": -6.79, "r²SCAN+rVV10": -6.08, "rev-vdW-DF2": -6.02, "r²SCAN+rVV10 with spin–orbit coupling": -6.06}, "static_screening_length_in_r²SCAN+rVV10_Å": 37.5, "carriers_trapped_by_the_perfect_sheet": {"about": "In the same cells and methods, the sheet with no defect was searched for a pair of holes or of electrons that traps itself, from joined atoms and broken bonds, and in HSE06 for a single carrier, from a few distortions. A positive depth means that they are lower trapped than in the band, and a negative one that the state is metastable. No barrier to trapping was calculated, and none of this was checked against a measurement.", "states": [{"carriers": "two electrons", "structure_in_HSE06": "One Ga lies 0.44 Å inwards and 0.91 Å sideways from a site of Ga, with 2 Ga at 2.42 and 2.65 Å and 2 Se at 2.49 Å. From it, that site's other neighbours are 1 Se at 3.48 Å. One Ga lies 0.45 Å inwards and 0.92 Å sideways from a site of Ga, with 2 Ga at 2.42 and 2.65 Å and 2 Se at 2.48 and 2.50 Å. From it, that site's other neighbours are 1 Se at 3.50 Å. Those two sites are 4.51 Å apart.", "transition": "(0/-2)", "below_the_conduction_band_eV": {"HSE06": -0.55, "screened hybrid": -0.11, "r²SCAN+rVV10": -0.57}}, {"carriers": "a hole", "structure_in_HSE06": "No bond is made or broken. The largest moment is 0.08 μB, on Se.", "transition": "(+1/0)", "above_the_valence_band_eV": {"HSE06": -0.27, "screened hybrid": 0.17}}, {"carriers": "two holes", "structure_in_HSE06": "Of the host's atoms, these have drawn apart: Ga–Ga from 2.46 to 4.26 Å.", "transition": "(+2/0)", "above_the_valence_band_eV": {"HSE06": -0.57, "screened hybrid": -0.21, "r²SCAN+rVV10": -0.91}}]}, "formation_energy_eV_per_formula_unit": {"HSE06": -1.42, "r²SCAN+rVV10": -1.26, "rev-vdW-DF2": -1.06}}, "formation_energy_when_neutral_eV": {"caution": "Some of these results are doubtful; see the notes after them.", "from fcc Au": {"HSE06": 2.5, "r²SCAN+rVV10": 2.89, "rev-vdW-DF2": 2.46}, "notes_on_the_results": {"caution": ["At the charge 0, r²SCAN+rVV10 has another shape or spin than HSE06, and rev-vdW-DF2 starts from that."]}}, "energy_released_as_the_free_neutral_atom_joins_the_sheet_eV": {"HSE06": 0.42, "r²SCAN+rVV10": 0.93, "rev-vdW-DF2": 0.91}, "charge_with_the_Fermi_level_at_mid_gap": {"HSE06": "0", "screened hybrid": "0", "r²SCAN+rVV10": "0", "rev-vdW-DF2": "0"}, "charges_stable_within_the_gap": {"HSE06": [1, 0, -1], "screened hybrid": [1, 0, -1]}, "charge_transition_levels": [{"transition": "(+1/0)", "caution": "Some of these results are doubtful; see the notes after them.", "from_the_vacuum_eV": {"HSE06": -5.18, "screened hybrid": -5.3, "r²SCAN+rVV10": -5.26, "rev-vdW-DF2": -5.37, "r²SCAN+rVV10 with spin–orbit coupling": -5.25}, "above_the_valence_band_eV": {"HSE06": 1.13, "screened hybrid": 1.5, "r²SCAN+rVV10": 0.82, "rev-vdW-DF2": 0.65, "r²SCAN+rVV10 with spin–orbit coupling": 0.81}, "below_the_conduction_band_eV": {"HSE06": 1.72, "screened hybrid": 2.24, "r²SCAN+rVV10": 1.77, "rev-vdW-DF2": 1.21, "r²SCAN+rVV10 with spin–orbit coupling": 1.76}, "notes_on_the_results": {"caution": ["At the charge 0, r²SCAN+rVV10 has another shape or spin than HSE06, and rev-vdW-DF2 starts from that."]}}, {"transition": "(0/-1)", "caution": "Some of these results are doubtful; see the notes after them.", "from_the_vacuum_eV": {"HSE06": -3.8, "screened hybrid": -3.8, "r²SCAN+rVV10": -3.95, "rev-vdW-DF2": -4.33, "r²SCAN+rVV10 with spin–orbit coupling": -3.95}, "above_the_valence_band_eV": {"HSE06": 2.51, "screened hybrid": 2.99, "r²SCAN+rVV10": 2.13, "rev-vdW-DF2": 1.69, "r²SCAN+rVV10 with spin–orbit coupling": 2.11}, "below_the_conduction_band_eV": {"HSE06": 0.33, "screened hybrid": 0.74, "r²SCAN+rVV10": 0.46, "rev-vdW-DF2": 0.17, "r²SCAN+rVV10 with spin–orbit coupling": 0.46}, "notes_on_the_results": {"caution": ["At the charge 0, r²SCAN+rVV10 has another shape or spin than HSE06, and rev-vdW-DF2 starts from that."]}}], "agreement_of_the_methods": "HSE06, r²SCAN+rVV10 and rev-vdW-DF2 agree on the sign of the formation energy from the elements, and span 0.43 eV, or 15% of the largest. HSE06, screened hybrid, r²SCAN+rVV10 and rev-vdW-DF2 agree on its charge at mid-gap. From the vacuum, the 4 functionals' (+1/0) levels span 0.19 eV, or 7% of HSE06's gap. From the vacuum, the 4 functionals' (0/-1) levels span 0.53 eV, or 19% of HSE06's gap.", "states": [{"charge": 1, "method": "HSE06", "net_spin_μB": 0, "structure": "One Au lies 1.59 Å beyond the sheet's outer plane of atoms, in a hollow, with 3 Se at 2.69 (×2) and 2.71 Å.", "Bader_charges_e": ["Au +0.23"], "one_electron_levels_in_the_gap_eV": {"HSE06": ["1.72: empty, 45% on Au, 29% on Se, 26% on Ga"], "r²SCAN+rVV10 with spin–orbit coupling": ["1.23 (×2): empty", "2.51 (×4): empty"]}, "charge_correction_eV": 0.78, "nearest_atoms": ["Au 0.00 0.00 3.90", "Se -0.02 -2.12 2.27", "Se 1.83 1.09 2.27", "Se -1.88 1.09 2.28", "Ga 1.92 -1.10 1.10", "Ga -1.97 -1.10 1.11", "Ga -0.03 2.27 1.11"], "next_states_found": [{"higher_by_eV": {"HSE06": 0.0}, "net_spin_μB": 0, "structure": "One Au lies 1.65 Å beyond the sheet's outer plane of atoms, bridging two atoms, with 2 Se at 2.56 Å."}, {"higher_by_eV": {"HSE06": 0.08}, "net_spin_μB": 0, "structure": "One Au lies 2.11 Å beyond the sheet's outer plane of atoms, in line with a site of Se along the normal, with 1 Se at 2.37 Å."}]}, {"charge": 0, "method": "HSE06", "net_spin_μB": 1, "structure": "One Au lies 2.24 Å beyond the sheet's outer plane of atoms, leaning from its nearest atom, with 1 Se at 2.59 Å.", "largest_moments_μB": ["Au 0.67", "Se 0.09", "Ga 0.06"], "Bader_charges_e": ["Au -0.13"], "one_electron_levels_in_the_gap_eV": {"HSE06": ["1.33: up, filled, 61% on Au, 23% on Se, 16% on Ga", "2.45: down, empty, 43% on Au, 30% on Ga, 27% on Se"], "r²SCAN+rVV10 with spin–orbit coupling": ["0.01: filled", "0.10: filled", "1.10: filled", "1.81: empty"]}, "nearest_atoms": ["Au 0.00 0.00 4.62", "Se 1.08 0.62 2.36", "Se -2.68 0.63 2.40", "Se -0.79 -2.65 2.40", "Ga -0.82 1.73 1.23", "Ga 1.10 -1.59 1.23"], "next_states_found": [{"higher_by_eV": {"HSE06": 0.01}, "net_spin_μB": 1, "structure": "One Au lies 2.00 Å beyond the sheet's outer plane of atoms, in a hollow, with 3 Se at 2.88, 2.94 and 3.00 Å."}]}, {"charge": -1, "method": "HSE06", "net_spin_μB": 0, "structure": "One Au lies 2.08 Å beyond the sheet's outer plane of atoms, in a hollow, with 3 Se at 2.95 and 2.98 (×2) Å.", "Bader_charges_e": ["Au -0.43"], "one_electron_levels_in_the_gap_eV": {"HSE06": ["0.10 (×2): filled, 50% on Se, 30% on Ga, 20% on Au", "2.03: filled, 50% on Au, 25% on Ga, 25% on Se"], "r²SCAN+rVV10 with spin–orbit coupling": ["0.00 (×2): filled", "0.32 (×2): filled", "0.56 (×4): filled", "1.73 (×2): filled"]}, "charge_correction_eV": 0.8, "nearest_atoms": ["Au 0.00 0.00 4.55", "Se 1.88 1.09 2.55", "Se -0.01 -2.19 2.54", "Se -1.91 1.09 2.54", "Ga 1.85 -1.08 1.36", "Ga -0.01 2.14 1.36", "Ga -1.87 -1.08 1.36"], "next_states_found": [{"higher_by_eV": {"HSE06": 0.07}, "net_spin_μB": 0, "structure": "One Au lies 2.10 Å beyond the sheet's outer plane of atoms, in line with a site of Ga along the normal, with 1 Ga at 2.52 Å. The sheet bends by 0.2 Å across the cell."}]}], "lowest_neutral_shapes_of_the_search": [{"method": "r²SCAN+rVV10, roughly, in the small cell", "above_the_lowest_eV": 0.0, "net_spin_μB": 1, "structure": "One Au lies 1.97 Å beyond the sheet's outer plane of atoms, leaning from its nearest atom, with 1 Se at 2.61 Å."}, {"method": "r²SCAN+rVV10, roughly, in the small cell", "above_the_lowest_eV": 0.0, "net_spin_μB": 1, "structure": "One Au lies 1.88 Å beyond the sheet's outer plane of atoms, in a hollow, with 3 Se at 2.82 and 2.88 (×2) Å."}], "run_times": ["r²SCAN+rVV10 single point in our DFT code (48 atoms): 17 s on 4 vCPUs (AMD EPYC).", "r²SCAN+rVV10 rough relaxations of the search, up to eight in turn, in our DFT code, 17 runs (49 atoms): 61 to 11,864 s each on 4 vCPUs (AMD EPYC, Intel Xeon).", "relaxations with a learned potential, and not DFT (49 atoms): 6 s on one shared H100.", "relaxations with the learned potential PET-MAD, and not DFT (49 atoms): 51 s on 16 vCPUs (Intel Xeon).", "r²SCAN+rVV10 single point in our DFT code, 5 runs (144 to 145 atoms): 64 to 176 s each on 16 vCPUs (AMD EPYC).", "r²SCAN+rVV10 relaxation in our DFT code, 13 runs (145 atoms): 114 to 4,590 s each on 16 vCPUs (AMD EPYC, Intel Xeon).", "HSE06 single point in our DFT code (144 atoms): 14 s on one H200.", "HSE06 relaxation in our DFT code, 10 runs (145 atoms): 15 to 43 s each on one H200.", "HSE06 search for a lower electronic state in our DFT code, 3 runs (145 atoms): 56 to 62 s each on one H200.", "HSE06 search for a lower electronic state in our DFT code, in which at least one calculation stopped for want of memory, 3 runs (145 atoms): 670 to 1,345 s each on 16 vCPUs (AMD EPYC, Intel Xeon).", "HSE06 search for a lower electronic state in our DFT code, 3 runs (145 atoms): 47 to 57 s each on one H100.", "r²SCAN+rVV10 search for a lower electronic state in our DFT code, 5 runs (145 atoms): 416 to 1,005 s each on 16 vCPUs (AMD EPYC, Intel Xeon).", "screened hybrid single point in our DFT code (144 atoms): 48 s on one H200.", "screened hybrid single point with a search for a lower electronic state in our DFT code, 3 runs (145 atoms): 60 to 145 s each on one H200.", "rev-vdW-DF2 single point in our DFT code (144 atoms): 47 s on 16 vCPUs (AMD EPYC).", "rev-vdW-DF2 relaxation with a search for a lower electronic state in our DFT code, 3 runs (145 atoms): 121 to 374 s each on 16 vCPUs (AMD EPYC).", "r²SCAN+rVV10 spin–orbit single point in our DFT code (144 atoms): 16 s on one H200.", "r²SCAN+rVV10 spin–orbit single point with a search for a lower electronic state in our DFT code, 3 runs (145 atoms): 26 to 48 s each on one H200."]}